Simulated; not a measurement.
{"step": "TiF4* → TiF3* + F*", "covered_by": "I*, 8 in the cell, or 5.9 a nm²", "face": "C54-TiSi₂(111)", "about": "Part of a network of reactions for the thermal atomic layer deposition of TiSi2 on itself. The slab was cut from the crystal at rev-vdW-DF2's lattice (a = 4.805, b = 8.267, c = 8.541 Å), and is 6.9 Å thick, with its lowest 42% of atoms held and Si outermost. In rev-vdW-DF2 it had the lowest surface energy of 26 endings of 9 low-index faces that aren't polar, each in its smallest cell, at chemical potentials midway between those of the film's equilibria with its two neighbouring solids. In rev-vdW-DF2's tests of this slab with Cl, CO and an adatom, a finer k-mesh than the energies' moved an energy of adsorption by up to 0.01 eV (1.1%), a wider cell (where the site was the same) by 0.006 eV (0.5%), and more held layers by 0.04 eV (3.5%), where the percentages are of those energies' mean size. The film is taken to be this form of the crystal, though it may grow in another, or be amorphous.", "method": "Plane-wave PAW DFT in our DFT code. rev-vdW-DF2 made the structures and vibrations, from starts that learned potentials proposed, and r²SCAN+rVV10, optB88-vdW and RPBE are single points on those structures. optB88-vdW is close kin to rev-vdW-DF2, so their agreement shows little. RPBE has no dispersion, so it binds large fragments too weakly, to the slab and to each other. A star marks what is adsorbed. Energies are electronic, with no zero-point energy unless they say so. PET-MAD ran with D3 dispersion. The slab is Ti24Si48, with its lowest 30 atoms held, in a cell of 1.36 nm² by 25 Å, with a dipole correction. Its k-mesh is 2×2 shifted for structures and 3×3 for energies, which are extrapolated from a Gaussian smearing of 0.2 eV. Each energy had a search for lower electronic states. rev-vdW-DF2's also tested for a magnet, and the other methods have spin only where it found one. In a bond or a structure the slab's atoms are marked (s) and the layer's (l), and z is from the slab's highest atom under the layer alone. Atoms count as bonded within 1.22 times the sum of their covalent radii plus 0.1 Å, and hollows of different stacking aren't told apart. Wavenumbers are with the slab held still, so by the reduced mass the stretch of a bond to one of its atoms is too low, by up to about half where that atom is much the lighter. The layer is held still too, so the stretch of a heavy atom's bond to one of its light atoms can be several times too low. The layer's copies are spectators, and whatever the equation names is added to them. Every structure has that same count, which stay whole on the slab but are arranged anew, and its energy is taken against the layer alone, as its own search arranged it, which needn't be the lowest way. What is added can squeeze the spectators into the rest of a small cell, which can cost more than on a wide face at this coverage. Only a metal atom that is added, bare or in a complex, may bond to spectators, and not if one of its ligands is their like. Any other bond to one counts as another species, and so as another step. Whether such a layer would form, or last at a process's temperature, isn't tested here. Each reactant and product is at its lowest found, in a cell of its own with the whole layer. But TiF4* was sought by landing the free molecule, so a lower form may lie behind a barrier. A path may pass through such a form, and the values still count from the given one.", "the_layer_alone_in_rev-vdW-DF2": {"copies_by_their_bonds": {"I to 1 Si and 1 Ti": 6, "I to 1 Si": 2}}, "search": "The learned potential PET-MAD began 18 scans and 40 guesses with the bonds half made, tried tops in 96 further arrangements of the spectators, and refined the lowest. DFT tried 3 of its lowest paths, and a lower one may exist. Moves between sites, of the spectators too, are taken to be faster than the step.", "known_errors": ["Against 15 barriers of small molecules on Ru, Rh, Ir and NiAl, derived from measurements (three are those of functionals that match molecular beams, one of them RPBE), the mean absolute error was 0.41 eV (46% of the mean size) in rev-vdW-DF2, 0.50 (55%) in r²SCAN+rVV10, 0.35 (39%) in optB88-vdW and 0.16 (18%) in RPBE. On average rev-vdW-DF2 put the 7 from the gas 0.56 eV (77%) too low, the 5 splittings on the surface 0.29 eV (31%) too low and the 3 recombinations 0.28 eV (22%) too high. In rev-vdW-DF2, 29 differences between them of over 0.2 eV (0.87 on average) were 58% off, and 86% had the right sign. So rev-vdW-DF2 missed our pass mark (0.2 eV and 25%, with differences under 50% off and 85% right in sign). RPBE met it. Trends between faces are barely tested. No measured case had a halogen, a precursor or a large ligand, or was on Mo or a silicide.", "In all 26 whole reactions that were checked against tabulated enthalpies (of metal halides, carbonyls and RuO₄), all four methods put the way from the gaseous precursor to the film too far uphill, by a mean 1.6 to 1.9 eV a molecule (47% to 57% of the mean size). Their spread doesn't show this error, and how it's shared among the steps is unknown.", "That check is of clean faces. Among spectators only two values were checked, water's binding among O on Ru and CO's barrier to burning among O on Rh (with 0.44 of a layer, against the measured 0.5), and the mean absolute error was 0.18 eV (20% of the mean size) in rev-vdW-DF2, 0.33 (37%) in r²SCAN+rVV10, 0.18 (21%) in optB88-vdW and 0.27 (30%) in RPBE. These are too few for a pass.", "A lower arrangement may exist. A fragment that is no step's reactant has seldom had such a start.", "Of 161 random states and tops on covered faces, a search twice as long from another seed found one lower by over 0.1 eV for 29 (18%), by 1.12 eV at most, and only a higher one for 25. It found one for 1 of the 2 that had none.", "In 14 random cases with no spin in the narrower cells, VASP's r²SCAN+rVV10 gave the saddles' heights over their two ends within 0.008 eV of this program's on average (1.0% of their mean size), and 0.04 eV at worst."], "outcome": "The top is a saddle that was converged on DFT's forces, with a negative curvature along its mode. DFT relaxations from its two sides gave the structures before and after it. Those could stop at 0.05 eV/Å, so either may be a shelf and no true minimum. It's the highest point of a path of several stages, not all of which DFT followed.", "top_above_the_reactants_eV": {"covered": {"r²SCAN+rVV10": 1.67, "optB88-vdW": 1.78, "RPBE": 3.06}, "clean": {"rev-vdW-DF2": 0.17, "r²SCAN+rVV10": 0.16, "optB88-vdW": 0.12, "RPBE": 0.58}}, "top_above_the_free_molecule_eV": {"covered": {"r²SCAN+rVV10": 1.37, "optB88-vdW": 1.37, "RPBE": 3.34, "signs": "agree"}, "clean": {"rev-vdW-DF2": -0.05, "r²SCAN+rVV10": -0.12, "optB88-vdW": -0.19, "RPBE": 0.68}}, "rise_of_the_top_from_the_clean_face_eV": {"r²SCAN+rVV10": 1.49, "RPBE": 2.66, "signs": "agree"}, "rates": {"about": "By transition-state theory, at kT/h over the highest in free energy of the top and the two sides, with no tunnelling, diffusion or count of equivalent paths. Where two fragments meet, a constant is per site, and is to be multiplied by both coverages. The adsorbate's atoms vibrate harmonically on a rigid slab, with imaginary modes and those under 50 cm⁻¹ raised to that, which understates the entropy of what is loosely bound. They leave out the layer's own vibrations and the entropy of its arrangements. The products apart have no energy here, so no rise to them is counted.", "°C": [200, 300, 400], "forward": {"rev-vdW-DF2_zero_point_change_to_the_top_eV": -0.02, "rev-vdW-DF2_prefactor_over_the_top_at_300_°C_per_s": "1.7e+10", "log10_rate_constant_per_s": {"rev-vdW-DF2": [-9.1, -5.7, -3.3], "r²SCAN+rVV10": [-7.3, -4.3, -2.1], "optB88-vdW": [-8.5, -5.3, -3.0], "RPBE": [-22.2, -16.6, -12.6], "range": [14.9, 12.3, 10.5], "range_without_RPBE": [1.8, 1.4, 1.2]}}, "from_the_gas": {"about": "Of an ideal gas that is trapped at every collision, and then either leaves or takes this step, on 15 sites a nm². It assumes a free way to where the path begins, which may be a ready hole in the layer, so the real chance may be orders of magnitude lower.", "collisions_per_site_and_s_at_10_Pa": [7300.0, 6600.0, 6100.0], "log10_chance_per_collision_if_the_way_in_is_free": {"rev-vdW-DF2": [-21.6, -18.6, -16.4], "r²SCAN+rVV10": [-19.7, -16.9, -15.0], "optB88-vdW": [-19.7, -17.0, -15.0], "RPBE": [-40.6, -34.3, -29.7], "range": [20.9, 17.4, 14.7], "range_without_RPBE": [1.9, 1.7, 1.4]}}}, "in_rev-vdW-DF2": {"apart": {"TiF4*": "it lies clear of the slab"}, "along_the_path": {"before": {"eV_against_the_top_on_the_structures_mesh": -0.22, "parting_Ti1–F5_Å": 1.9, "bonded": "Ti to 2 Si and 1 Ti; F to 1 Ti (×3)"}, "top": {"eV_against_the_top_on_the_structures_mesh": 0.0, "parting_Ti1–F5_Å": 2.48, "bonded": "Ti to 2 Si and 3 Ti; F to 1 Ti (×2); F to 2 Ti; Ti to a spectator's I"}, "after": {"eV_against_the_top_on_the_structures_mesh": -0.41, "parting_Ti1–F5_Å": 3.71, "bonded": "Ti to 2 Si and 2 Ti; F to 1 Ti (×2); F to 2 Ti; Ti to a spectator's I"}}, "at_the_top": {"bonds_to_the_slab_Å": {"Ti1–Si(s)": [2.64, 2.66], "Ti1–Ti(s)": [3.25, 3.38, 3.41], "F3–Ti(s)": [2.03], "F4–Ti(s)": [2.31], "F5–Ti(s)": [2.14, 2.25]}, "own_bonds_Å": {"Ti1–F2": 1.78, "Ti1–F3": 1.92, "Ti1–F4": 1.86, "Ti1–F5": 2.48}, "bader_charge_e": -0.94, "bader_charges_e": {"Ti1": 1.93, "F2": -0.62, "F3": -0.71, "F4": -0.74, "F5": -0.79}, "work_function_eV": {"the_layer_alone": 4.99, "with_it": 5.12}, "wavenumbers_cm-1": "82i 105 117 133 153 167 179 213 244 271 319 355 466 533 684", "to_the_nearest_spectators_Å": ["Ti1–I(l) 3.18", "F5–I(l) 3.14", "F4–I(l) 3.32"], "structure_Å": "Ti1 0.00 0.00 0.67; F2 -0.13 -0.77 2.28; F3 -1.81 0.64 0.60; F4 0.44 1.75 0.24; F5 -1.22 -1.99 -0.15; Ti(s) 0.66 1.95 -2.04; Ti(s) -2.36 0.99 -1.32; Ti(s) 0.49 -2.80 -1.15; Si(s) -0.26 -0.42 -1.94; Si(s) 2.17 -1.01 -0.44; Ti(s) -2.30 -2.02 -2.13; I(l) 3.00 0.50 1.59; I(l) 0.40 -3.96 1.68; I(l) 1.88 4.57 1.27"}}, "notes": ["In RPBE the reactant lies above the free molecule at this structure, so barriers and rates from that state mean little there."], "notes_on_the_results": {"doubts": ["The top, with the layer, moves an atom of the slab by about 0.93 Å, so it doesn't simply lie on the face as that was cut."]}, "run_times": ["a search for a fragment's layers with the learned potential PET-MAD (90 atoms): 1,979 s on 16 vCPUs (AMD EPYC).", "anneals by molecular dynamics, and relaxations with a learned potential, and not DFT (80 atoms): 102 s on one shared H100.", "relaxations with a learned potential, and not DFT (80 atoms): 1 s on one shared H100.", "rev-vdW-DF2 relaxation of a slab in our DFT code, 5 runs (80 atoms): 59 to 160 s each on 16 vCPUs (AMD EPYC, Intel Xeon).", "rev-vdW-DF2 single point on a slab in our DFT code, with a search for lower electronic states, 4 runs (80 to 85 atoms): 37 to 962 s each on 16 vCPUs (AMD EPYC, Intel Xeon).", "a search for a fragment's poses with the learned potential PET-MAD (77 atoms): 399 s on 16 vCPUs (AMD EPYC).", "a search for a step's saddles with the learned potential PET-MAD, 2 runs (77 to 85 atoms): 1,750 to 2,343 s each on 16 vCPUs (AMD EPYC, Intel Xeon).", "a search for a fragment's poses among spectators with the learned potential PET-MAD (85 atoms): 524 s on 16 vCPUs (AMD EPYC).", "rev-vdW-DF2 search for a saddle and its ends in our DFT code, with the learned potential PET-MAD choosing the steps (85 atoms): 3,532 s on 16 vCPUs (Intel Xeon).", "r²SCAN+rVV10 single point on a slab in our DFT code, with a search for lower electronic states, 2 runs (80 to 85 atoms): 123 to 651 s each on 16 vCPUs (AMD EPYC, Intel Xeon).", "optB88-vdW single point on a slab in our DFT code, with a search for lower electronic states, 2 runs (80 to 85 atoms): 45 to 53 s each on 16 vCPUs (AMD EPYC, Intel Xeon).", "RPBE single point on a slab in our DFT code, with a search for lower electronic states, 2 runs (80 to 85 atoms): 40 to 125 s each on 16 vCPUs (Intel Xeon).", "rev-vdW-DF2 force constants of an adsorbate by finite differences in our DFT code (85 atoms): 394 s on 16 vCPUs (AMD EPYC)."]}